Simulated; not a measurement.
{"formula": "La3ONSe2", "space_group": "C2/m", "property": "infrared spectrum", "method": {"name": "r²SCAN, from the harmonic vibrations at Γ and the Born charges", "program": "dft", "known_error": "In our tests of r²SCAN on 200 measured infrared and Raman lines of 41 crystals, half of the frequencies were within 1.6% and nine in ten within 7%, soft ones worst, but no intensity was compared with a measurement."}, "notes": ["By symmetry, the optical modes are 14Ag + 7Bg, seen in Raman spectra alone; and 6Au + 12Bu, seen in infrared spectra alone.", "Only a few kinds of bond are examined in naming a mode's motion, so it may also stretch others.", "The lines are at their harmonic, transverse frequencies. Stability away from Γ wasn't calculated. Intensities are areas, averaged over directions and for a mole of the formula as it's written. A relative one has the largest as 100, and is null where symmetry forbids the line. Brackets give the direction of the field that is absorbed. Only the main shares of the kinetic energy are given.", "The remaining notes are on the crystal's structure and ground state.", "The gap in r²SCAN is typically 20 to 30% too narrow, by our tests."], "caution": "Some of these results are doubtful; see the notes after them.", "structure": {"cell": {"a": 16.218, "b": 4.165, "c": 10.097, "beta": 94.52}, "sites": [["La", "4i", 0.0327, 0, 0.2713], ["La", "4i", 0.2044, 0, 0.6738], ["La", "4i", 0.388, 0, 0.047], ["O", "4i", 0.4721, 0, 0.8539], ["N", "4i", 0.1047, 0, 0.8165], ["Se", "4i", 0.206, 0, 0.1553], ["Se", "4i", 0.3784, 0, 0.5126]], "relaxed_in": "r²SCAN", "starting_structure": "a calculated one, made by putting other elements into a structure from the Materials Project or the Crystallography Open Database and relaxing it with the learned potential PET-OMat"}, "values": {"infrared_active_lines": 18, "strongest_line_cm-1": 270, "its_intensity_km_per_mol": 1369, "total_intensity_km_per_mol": 6305, "highest_polar_longitudinal_frequency_cm-1": 583, "lines": [{"frequency_cm-1": 52, "symmetry": "Ag", "relative_intensity": null, "raman_active": true, "kinetic_energy": "La 63%, Se 34%"}, {"frequency_cm-1": 54, "symmetry": "Bu (⊥ b)", "relative_intensity": 7, "raman_active": false, "kinetic_energy": "Se 85%"}, {"frequency_cm-1": 63, "symmetry": "Bg", "relative_intensity": null, "raman_active": true, "kinetic_energy": "La 68%, Se 31%"}, {"frequency_cm-1": 68, "symmetry": "Bg", "relative_intensity": null, "raman_active": true, "kinetic_energy": "La 81%, Se 16%"}, {"frequency_cm-1": 77, "symmetry": "Au (∥ b)", "relative_intensity": 4, "raman_active": false, "kinetic_energy": "La 82%, Se 17%"}, {"frequency_cm-1": 78, "symmetry": "Ag", "relative_intensity": null, "raman_active": true, "kinetic_energy": "La 60%, Se 38%"}, {"frequency_cm-1": 86, "symmetry": "Ag", "relative_intensity": null, "raman_active": true, "kinetic_energy": "La 52%, Se 46%"}, {"frequency_cm-1": 97, "symmetry": "Bu (⊥ b)", "relative_intensity": 1, "raman_active": false, "kinetic_energy": "La 87%"}, {"frequency_cm-1": 104, "symmetry": "Ag", "relative_intensity": null, "raman_active": true, "kinetic_energy": "La 82%, Se 15%"}, {"frequency_cm-1": 106, "symmetry": "Bg", "relative_intensity": null, "raman_active": true, "kinetic_energy": "La 86%"}, {"frequency_cm-1": 106, "symmetry": "Au (∥ b)", "relative_intensity": 0, "raman_active": false, "kinetic_energy": "La 67%, Se 32%"}, {"frequency_cm-1": 116, "symmetry": "Ag", "relative_intensity": null, "raman_active": true, "kinetic_energy": "La 59%, Se 40%"}, {"frequency_cm-1": 119, "symmetry": "Bu (⊥ b)", "relative_intensity": 9, "raman_active": false, "kinetic_energy": "Se 66%, La 32%"}, {"frequency_cm-1": 120, "symmetry": "Bg", "relative_intensity": null, "raman_active": true, "kinetic_energy": "Se 73%, La 27%"}, {"frequency_cm-1": 125, "symmetry": "Au (∥ b)", "relative_intensity": 8, "raman_active": false, "kinetic_energy": "Se 52%, La 47%"}, {"frequency_cm-1": 131, "symmetry": "Bu (⊥ b)", "relative_intensity": 10, "raman_active": false, "kinetic_energy": "La 79%, Se 19%"}, {"frequency_cm-1": 134, "symmetry": "Bu (⊥ b)", "relative_intensity": 5, "raman_active": false, "kinetic_energy": "Se 53%, La 46%"}, {"frequency_cm-1": 135, "symmetry": "Ag", "relative_intensity": null, "raman_active": true, "kinetic_energy": "Se 79%, La 20%"}, {"frequency_cm-1": 143, "symmetry": "Au (∥ b)", "relative_intensity": 15, "raman_active": false, "kinetic_energy": "Se 72%, La 28%"}, {"frequency_cm-1": 147, "symmetry": "Bg", "relative_intensity": null, "raman_active": true, "kinetic_energy": "Se 65%, La 35%"}, {"frequency_cm-1": 151, "symmetry": "Ag", "relative_intensity": null, "raman_active": true, "kinetic_energy": "Se 92%"}, {"frequency_cm-1": 156, "symmetry": "Bu (⊥ b)", "relative_intensity": 7, "raman_active": false, "kinetic_energy": "Se 71%, La 29%"}, {"frequency_cm-1": 163, "symmetry": "Ag", "relative_intensity": null, "raman_active": true, "kinetic_energy": "La 54%, Se 44%"}, {"frequency_cm-1": 171, "symmetry": "Bu (⊥ b)", "relative_intensity": 22, "raman_active": false, "kinetic_energy": "La 67%, Se 30%"}, {"frequency_cm-1": 179, "symmetry": "Ag", "relative_intensity": null, "raman_active": true, "kinetic_energy": "La 90%"}, {"frequency_cm-1": 185, "symmetry": "Ag", "relative_intensity": null, "raman_active": true, "kinetic_energy": "La 98%"}, {"frequency_cm-1": 201, "symmetry": "Bu (⊥ b)", "relative_intensity": 2, "raman_active": false, "kinetic_energy": "La 90%"}, {"frequency_cm-1": 243, "symmetry": "Bg", "relative_intensity": null, "raman_active": true, "kinetic_energy": "O 75%, N 21%", "motion": "stretches La–O"}, {"frequency_cm-1": 270, "symmetry": "Au (∥ b)", "relative_intensity": 100, "raman_active": false, "kinetic_energy": "O 71%, N 22%", "motion": "stretches La–O"}, {"frequency_cm-1": 304, "symmetry": "Bu (⊥ b)", "relative_intensity": 9, "raman_active": false, "kinetic_energy": "O 78%", "motion": "stretches La–O"}, {"frequency_cm-1": 321, "symmetry": "Ag", "relative_intensity": null, "raman_active": true, "kinetic_energy": "O 80%, N 16%", "motion": "stretches La–O"}, {"frequency_cm-1": 346, "symmetry": "Ag", "relative_intensity": null, "raman_active": true, "kinetic_energy": "O 77%, N 20%", "motion": "stretches La–O"}, {"frequency_cm-1": 347, "symmetry": "Au (∥ b)", "relative_intensity": 15, "raman_active": false, "kinetic_energy": "N 75%, O 24%", "motion": "stretches La–N"}, {"frequency_cm-1": 350, "symmetry": "Bg", "relative_intensity": null, "raman_active": true, "kinetic_energy": "N 77%, O 23%", "motion": "stretches La–N"}, {"frequency_cm-1": 361, "symmetry": "Bu (⊥ b)", "relative_intensity": 92, "raman_active": false, "kinetic_energy": "O 71%, N 23%", "motion": "stretches La–O"}, {"frequency_cm-1": 444, "symmetry": "Bu (⊥ b)", "relative_intensity": 98, "raman_active": false, "kinetic_energy": "N 70%, O 22%", "motion": "stretches La–N"}, {"frequency_cm-1": 476, "symmetry": "Ag", "relative_intensity": null, "raman_active": true, "kinetic_energy": "N 62%, O 33%", "motion": "stretches La–N and La–O"}, {"frequency_cm-1": 522, "symmetry": "Ag", "relative_intensity": null, "raman_active": true, "kinetic_energy": "N 91%", "motion": "stretches La–N"}, {"frequency_cm-1": 525, "symmetry": "Bu (⊥ b)", "relative_intensity": 56, "raman_active": false, "kinetic_energy": "N 86%", "motion": "stretches La–N"}]}, "ground_state": {"method": "r²SCAN", "program": "dft", "energy_above_hull_meV_per_atom": 6, "magnetic_order": "none"}, "notes_on_the_results": {"notes": ["The second strongest line, at 444 cm⁻¹, is 98% as strong as the strongest, so a small error could make them change places.", "The Born charges, as means over directions and each element's atoms, are 3.99 for La, −3.00 for O, −3.84 for N and −2.57 for Se. A line's dipole needn't follow from the mean Born charges, since their principal values run from 3.08 to 5.40 for La and from −2.96 to −2.04 for Se."]}, "run_times": {"this_property": ["r²SCAN DFPT Γ-point phonons, permittivity and Born charges with their ground state (14 atoms, 60 k-points, further k-points of its own for the field's response): 59 s on 16 vCPUs (AMD EPYC)."]}}